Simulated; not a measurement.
{"formula": "YRh5As2", "space_group": "Immm", "property": "relaxed structure and formation energy", "method": {"name": "r²SCAN", "program": "dft", "known_error": "On compounds other than oxides and halides in our tests, it missed measured formation enthalpies by 0.06 eV per atom and volumes by 1.6% on average. Its competing phases and elements may have used any of our builds. Put on one zero, their energies agreed within 0.13 meV per atom in nine of ten, but about one magnetic run in fifty ended in another state."}, "notes": ["A learned potential took the relaxation's first steps, and DFT finished it. No distortion of lower symmetry was looked for, except any that an order of spins or orbitals brings, so the crystal may be unstable against one.", "The hull is built from a list of measured and predicted phases of these elements, in the same method. Most of those were relaxed by a learned potential and then loosely by DFT, which in a few left the potential's cell as it was.", "In our tests the cohesive energies of 22 transition metals missed by 0.4 eV per atom on average, and a compound carries its elements' errors in proportion.", "The states at the Fermi level are averaged over about 0.1 eV.", "A label such as Rh1 counts that element's sites, in the structure's order.", "The formation energy is relative to hcp Y (ferromagnetic in r²SCAN, unlike the real metal; the moments lower that metal by about 40 meV per Y atom), fcc Rh and black As (not its usual form).", "Our list of phases has no other structure of this formula, so none was compared."], "values": {"formation_energy_eV_per_atom": -0.674, "energy_above_hull_meV_per_atom": 35, "cohesive_energy_eV_per_atom": 5.31, "band_gap_eV": 0.0, "states_at_fermi_level_per_eV_per_atom": 0.63, "unenhanced_sommerfeld_coefficient_mJ_per_K2_per_mol_of_atoms": 1.49, "density_g_per_cm3": 9.67, "volume_Å3_per_atom": 16.17, "magnetic_order": "none", "dimensions_of_bonding": 3, "is_polar": false, "nearest_neighbours_Å": {"Rh–As": 2.34, "Y–As": 3.1}, "neighbours": {"Y": "4 As at 3.10 Å and 10 Rh (8 at 3.17 and 2 at 3.47 Å)", "Rh1": "2 As at 2.38 Å (180° apart), 8 Rh at 2.75 Å and 2 Y at 3.47 Å", "Rh2": "3 As (1 at 2.34 and 2 at 2.58 Å), 6 Rh (3 at 2.75, 1 at 2.76 and 2 at 2.91 Å) and 2 Y at 3.17 Å", "As": "7 Rh (2 at 2.34, 1 at 2.38 and 4 at 2.58 Å) and 2 Y at 3.10 Å"}, "shortest_distances_of_other_pairs_Å": {"Y–Y": 3.88}, "lowest_mixture_of_other_formulas": [{"formula": "Y3Rh7As4", "space_group": "C2/m", "share_of_atoms": 0.583, "formation_energy_eV_per_atom": -0.99, "structure_is_from": "Alexandria"}, {"formula": "Rh2As", "space_group": "Fm-3m", "share_of_atoms": 0.25, "formation_energy_eV_per_atom": -0.525, "structure_is_from": "the Materials Project"}, {"formula": "Rh", "share_of_atoms": 0.167}], "energy_above_that_mixture_meV_per_atom": 35}, "structure": {"cell": {"a": 3.883, "b": 6.942, "c": 9.602}, "sites": [["Y", "2a", 0, 0, 0], ["Rh", "2d", 0.5, 0, 0.5], ["Rh", "8l", 0, 0.1983, 0.3562], ["As", "4j", 0.5, 0, 0.2523]], "relaxed_in": "r²SCAN", "before_relaxation": {"source": "a calculated one from the Alexandria database", "space_group": "Immm", "cell": {"a": 3.899, "b": 7.018, "c": 9.698}, "sites": [["Y", "2a", 0, 0, 0], ["Rh", "2d", 0.5, 0, 0.5], ["Rh", "8l", 0, 0.1987, 0.3563], ["As", "4j", 0.5, 0, 0.2523]]}}, "notes_on_the_results": {"notes": ["Through its 4 As, Y shares edges with 2 Y and 4 Rh, and corners with 20 Rh. Through its 2 As, Rh1 shares corners with 4 Y and 12 Rh (Rh–As–Rh 67 to 116°). Through its 3 As, Rh2 shares edges with 1 Y and 3 Rh, and corners with 4 Y and 12 Rh (Rh–As–Rh 67 to 135°).", "No lower state came from starting with parallel or opposed spins."]}, "run_times": {"relaxation_and_ground_state": ["The learned potential PET-MAD, first guess at the structure, which DFT may not use (8 atoms): 11 s on 4 vCPUs (AMD EPYC).", "r²SCAN single point, 10 runs (8 atoms): from 9 s (288 k-points, light settings) to 28 s (288 k-points, spin-polarised, light settings) on 4 vCPUs (AMD EPYC), summing to 2.8 min.", "r²SCAN single point (16 atoms, 144 k-points, spin-polarised, light settings): 12 s on 16 vCPUs (AMD EPYC).", "r²SCAN relaxation (8 atoms, 288 k-points, 5 steps): 8 s on 16 vCPUs (AMD EPYC).", "r²SCAN single point with band energies (8 atoms, 320 k-points, bands at 286 k-points): 12 s on 16 vCPUs (AMD EPYC).", "Together these used 20 vCPU-minutes."]}}